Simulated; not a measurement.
{"formula": "LiTmSn", "space_group": "P6_3mc", "property": "band gap", "method": {"name": "HSE06, without phonons or spin–orbit coupling", "program": "our DFT code", "known_error": "In our tests HSE06 closed several narrow gaps, of up to 0.3 eV, and an optical one of 0.75 eV. A zero can also be false where the real crystal has a lower symmetry."}, "notes": ["The remaining notes are on the crystal's structure and ground state.", "Tm is calculated as trivalent, with its 4f electrons held in the core, so their moment and levels are left out. Its PAW file is pslibrary's, regenerated with an added f projector that was set by agreement with VASP.", "The ground state's values with spin–orbit coupling are our DFT code's without it, plus the changes that VASP finds in r²SCAN, since our DFT code can't add it with our PAW files that hold 4f electrons in the core."], "caution": "Some of these results are doubtful; see the notes after them.", "values": {"band_gap_eV": 0.0}, "structure": {"cell": {"a": 9.255, "c": 7.195}, "sites": [["Li", "2b", "1/3", "2/3", 0], ["Li", "6c", 0.1668, 0.8332, 0.384], ["Tm", "2a", 0, 0, 0.1744], ["Tm", "6c", 0.4884, 0.5116, 0.6809], ["Sn", "2b", "1/3", "2/3", 0.4165], ["Sn", "6c", 0.1667, 0.8333, 0.9438]], "relaxed_in": "r²SCAN", "starting_structure": "a calculated one from the Materials Project"}, "ground_state": {"method": "r²SCAN", "program": "our DFT code", "energy_above_hull_meV_per_atom": 0, "band_gap_eV": 0.0, "band_gap_with_spin_orbit_eV": 0.0, "magnetic_order_without_4f_moments": "none"}, "notes_on_the_results": {"notes": ["The valence and conduction bands overlap, by at least 0.22 eV.", "With spin–orbit coupling a gap may open where bands touch or cross.", "The remaining notes are on the crystal's structure and ground state.", "The ground state's bands, in r²SCAN, touch or overlap only slightly, and that functional can close a real gap."]}, "run_times": {"this_property": ["Our DFT code, HSE06 single point with band energies (24 atoms, 36 k-points, bands at 7 k-points): 6.2 min on 32 vCPUs (AMD EPYC)."]}}